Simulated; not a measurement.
{"formula": "BaBiSb", "space_group": "P2_1/m", "property": "optical response and colour of a metal", "method": {"name": "r²SCAN+rVV10", "program": "dft", "known_error": "In our tests on 21 metals, its reflectance near 633 nm missed the measured one by 4 percentage points in the median, but by 19 to 28 in copper, TiN and AuAl₂, and in an earlier test by 38 in VN."}, "notes": ["The spectrum is that of independent particles, without local fields or spin–orbit coupling. The free electrons' damping isn't calculated, but taken as 0.1 eV. The transitions between bands are smeared by 0.1 eV, and their lifetimes, which would smooth peaks and dips, are left out.", "A reflectance is a flat surface's at normal incidence, and the colour is that of its mirror reflection in daylight. They and ε are means over polarisations. The film is free-standing and has that mean ε, and the sunlight is AM1.5G. The sphere is far smaller than the wavelength, and a value for a range is a mean over photon energy."], "caution": "The crystal's structure or ground state is in some doubt; see the notes after the results.", "structure": {"cell": {"a": 5.155, "b": 4.495, "c": 9.623, "beta": 102.55}, "sites": [["Ba", "2e", 0.0877, 0.25, 0.2063], ["Bi", "2e", 0.6897, 0.25, 0.4794], ["Sb", "2e", 0.4553, 0.25, 0.8991]], "relaxed_in": "r²SCAN+rVV10", "starting_structure": "a calculated one, made by putting other elements into a structure from the Materials Project or the Crystallography Open Database and relaxing it with the learned potential PET-OMat"}, "values": {"unscreened_plasma_energy_of_free_electrons_eV": null, "polarisation_of_plasmon_and_onset": "none, as they are those of the mean ε", "lowest_plasmon_eV": null, "interband_onset_eV": null, "reflectance_percent": {"450 nm": 47, "550 nm": 49, "633 nm": 47, "650 nm": 46}, "permittivity_at_633_nm": {"ε1": 9.0, "ε2": 18}, "interband_ε2": {"0.5 eV": 13, "0.75 eV": 13, "1 eV": 16, "1.25 eV": 21, "1.5 eV": 18, "2 eV": 18, "3 eV": 12, "5 eV": 7.1}, "colour_CIELAB": {"L*": 75, "a*": -2, "b*": 1, "C*": 2}, "sunlight_absorbed_by_an_opaque_piece_percent": 53, "daylight_through_a_10_nm_film_percent": 25, "width_of_hyperbolic_range_eV": 0.0, "absorption_of_a_small_sphere_in_water_um2_per_um3": {"400 to 700 nm": 14, "700 to 1350 nm": 4.1}, "mean_interband_ε2_from_800_to_2500_nm": 17}, "ground_state": {"method": "r²SCAN+rVV10", "program": "dft", "energy_above_hull_meV_per_atom": 0, "magnetic_order": "none"}, "notes_on_the_results": {"notes": ["In this method it is a semimetal, whose few free carriers depend on how the Fermi level is smeared. Their plasma energy comes out about 1.2 eV (1.6 along b, 1.1 at 33° from a and 0.9 at 45° from c), which is too rough to count as a value, and the plasmon gets none either.", "Up to 8 eV, the mean ε₂ of the transitions between bands has local peaks of 22 at 1.2 eV and 19 at 2.1 eV. It is already over 1 at 0.3 eV, the lowest energy that is looked at, so no onset is given.", "At 633 nm, by axis, ε is 3.9 + 25i along b, 8.9 + 12i nearly perpendicular to the ab plane and 14 + 17i at 4° from a. Depending on the polarisation, the reflectance runs from 39 to 55%, a contrast of 16 points.", "The absorption of a small sphere of it in water has no strong, clear peak between 0.5 and 5 eV, but rises to 77 μm² per μm³ by 5 eV. The sphere's plasmon needs ε₁ near −3.5 and a small ε₂.", "From 2.18 eV to 4.79 eV, ε₁ is negative for one polarisation and positive for another. But to count as hyperbolic it has to be larger in size than ε₂ in both, and no such range is 0.05 eV wide. Within that stretch it comes nearest at 4.16 eV, where ε is −4.3 + 8.1i along b and 3.3 + 8.7i at 26° from a.", "The remaining notes are on the crystal's structure and ground state.", "Learned potentials relaxed some other structures of this formula and put them higher, and DFT didn't calculate them, so one may still be lower."]}, "run_times": {"this_property": ["r²SCAN+rVV10 single point with independent-particle optics (6 atoms, 270 k-points, 135-point k-mesh for the optics, 109 bands, k·p interpolation between the k-points): 83 s on 4 vCPUs (AMD EPYC)."]}}